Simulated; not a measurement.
{"formula": "CaLa12Co6", "space_group": "Im-3", "property": "magnetic moments under pressure", "method": {"name": "r²SCAN, from cells of slightly less and more volume with the shape and atoms relaxed, at 0 K", "program": "dft", "known_error": "In our tests of r²SCAN on three strongly magnetic metals, the net moment's fall with pressure was within 12% of the measured one in two of them, but three times too small in YFe₂, and in 29 crystals whose d ln m/d ln V was 1 or more, another meta-GGA found no magnetic order in half, and typically differed by a factor of two in the rest."}, "notes": ["The remaining notes are on the crystal's structure and ground state.", "r²SCAN puts the magnetic metals Cr, Fe and Co too low in energy beside many of their compounds, so one that has been made can seem unstable, most of all where that element is among its competing phases.", "r²SCAN can give a metal moments that are too large, or that the real one lacks, and can choose the wrong order."], "caution": "Some of these results are doubtful; see the notes after them.", "values": {"log_moment_slope_with_log_volume": 4.26, "hydrostatic_bulk_modulus_GPa": 29.9}, "structure": {"cell": {"a": 10.351}, "sites": [["Ca", "2a", 0, 0, 0], ["La", "24g", 0, 0.1979, 0.3187], ["Co", "12e", 0.1098, 0, 0.5]], "relaxed_in": "r²SCAN", "starting_structure": "a calculated one from the Alexandria database"}, "ground_state": {"method": "r²SCAN", "program": "dft", "energy_above_hull_meV_per_atom": 74, "magnetic_order": "ferrimagnetic"}, "notes_on_the_results": {"notes": ["With 2% less and more volume (steps of 0.02 in ln V), and the shape and atoms relaxed, in the same magnetic order, the pressure changes by +0.62 and −0.57 GPa, which is a bulk modulus of 29.9 GPa.", "The integral of the spin density's size, which is 0.44 μB per atom, changes by −8.42% when squeezed and by +8.62% when stretched, so d ln m/d ln V is 4.26. The net moment changes by +0.002 and −0.003 μB per formula unit.", "Its elastic constants didn't settle whether the structure is mechanically stable, and these results are for it with its symmetry kept.", "The remaining notes are on the crystal's structure and ground state.", "A non-collinear magnetic order, of which none was calculated, is likely to be lower.", "In its magnetic order, a distortion strains the crystal by up to 0.3%, which is averaged out in the structure that is given."]}, "run_times": {"this_property": ["r²SCAN relaxation in a fixed cell, 6 runs (19 atoms, 192 k-points, spin-polarised): from 2.1 min (2 steps) to 4.9 min (4 steps) on 16 vCPUs (AMD EPYC), summing to 21 min."]}}